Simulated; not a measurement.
{"formula": "MgSn2Se4", "space_group": "C2/m", "property": "band gap", "method": {"name": "HSE06, without phonons or spin–orbit coupling, but for the values that name the coupling", "program": "dft", "known_error": "In our tests on 27 semiconductors to which it gave under 1 eV, HSE06 missed the measured gap by 0.2 eV on average."}, "notes": ["HSE06's band edges were sought on its k-mesh, at points where the ground state's bands lie at or near their edges, and where its own levels pointed to a narrower gap. So a place that symmetry doesn't fix is usually taken from those bands, and is only rough.", "The change that spin–orbit coupling makes to the gap is from HSE06 made self-consistent with it.", "Coordinates of k are in the reciprocal axes of the conventional cell."], "structure": {"cell": {"a": 13.996, "b": 4.118, "c": 6.479, "beta": 110.24}, "sites": [["Mg", "2a", 0, 0, 0], ["Sn", "4i", 0.2874, 0, 0.3071], ["Se", "4i", 0.0764, 0, 0.4546], ["Se", "4i", 0.3686, 0, 0.9937]], "relaxed_in": "r²SCAN+rVV10", "starting_structure": "a calculated one from the Alexandria database"}, "values": {"band_gap_eV": 0.72, "gap_type": "indirect", "valence_top_at": "near k = (0, 0.25, 0)", "conduction_bottom_at": "near k = (1, 0.45, −0.48)", "least_direct_gap_eV": 1.09, "least_direct_gap_at": "near k = (0.15, 0, 0.19)", "band_gap_with_spin_orbit_eV": 0.72, "least_direct_gap_with_spin_orbit_eV": 1.07}, "ground_state": {"method": "r²SCAN+rVV10", "program": "dft", "energy_above_hull_meV_per_atom": 95, "band_gap_eV": 0.48, "band_gap_with_spin_orbit_eV": 0.48, "magnetic_order": "none"}, "run_times": {"this_property": ["HSE06 single point with band energies, 2 runs (7 atoms): 11 s (30 k-points, bands at 3 k-points) and 26 s (135 k-points, bands at 10 k-points) on 16 vCPUs (AMD EPYC).", "HSE06+SOC single point with band energies (7 atoms, 30 k-points, bands at 3 k-points): 73 s on 16 vCPUs (AMD EPYC).", "Together these used 29 vCPU-minutes."]}}